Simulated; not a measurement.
{"formula": "Ga2(TeO3)3·3H2O", "space_group": "R3c", "property": "orbital make-up of the electronic states", "method": {"name": "r²SCAN, with Löwdin's projections of the states", "program": "our DFT code", "known_error": "In our tests on 61 crystals, our DFT code and VASP agreed within 0.05 eV on a centre and 1 point on a share nine times in ten, but another choice of orbitals often changes a share by 10 to 60% of itself, and typically moves a centre by 0.1 eV, or by 0.3 for an early metal's d and 0.7 for a metal's p."}, "notes": ["Our DFT code projects the states on free atoms' orbitals, made orthogonal by Löwdin's method, and our own script averages over energy, so counts and shares are approximate.", "A shell's centre is the mean energy of the middle 80% of its filled states, over all its element's atoms, and its marks are the means around their 10% and 90% points. Its count includes its share of the bonds, so a formally empty shell has one too.", "What a shell has below the lowest energy that is counted, as in the 2s bands of N, O and F, is left out, so its count can be short.", "Energies are from the valence-band top, and states are counted down to −12 eV, or −17 for Ga 4s and Te 5s. A shell may have gaps between its marks, so its centre is a mean and needn't be a level. Weight in a distant band can pull a mark far out, and the centre too.", "The shares of the highest filled and the lowest empty state are means over any states that are degenerate with them. Those within 0.3 eV can differ, since a flatter band nearby can outweigh that state.", "The rest of the states lies in shells that aren't named, such as most elements' outer s, or in no orbital, as between the atoms.", "These states are calculated without spin–orbit coupling, which would split Te 5p.", "The remaining notes are on the crystal's structure and ground state.", "The gap in r²SCAN is typically 20 to 30% too narrow, by our tests."], "values": {"filled_shells": {"Ga 4s": {"electrons_per_atom": 0.5, "centre_eV": -6.39, "lower_mark_eV": -9.0, "upper_mark_eV": -3.8}, "Ga 4p": {"electrons_per_atom": 0.8, "centre_eV": -4.23, "lower_mark_eV": -6.9, "upper_mark_eV": -1.8}, "H 1s": {"electrons_per_atom": 0.4, "centre_eV": -7.39, "lower_mark_eV": -8.4, "upper_mark_eV": -3.9}, "Te 5s": {"electrons_per_atom": 1.4, "centre_eV": -7.72, "lower_mark_eV": -9.4, "upper_mark_eV": -0.6}, "Te 5p": {"electrons_per_atom": 1.9, "centre_eV": -3.63, "lower_mark_eV": -5.5, "upper_mark_eV": -0.8}, "O 2p": {"electrons_per_atom": 5.0, "centre_eV": -2.7, "lower_mark_eV": -7.0, "upper_mark_eV": -0.5}}, "shares_within_0.3_eV_of_the_valence_band_top_percent": {"O 2p": 81, "Te 5p": 8, "Te 5s": 8, "the rest": 2}, "shares_within_0.3_eV_of_the_conduction_band_bottom_percent": {"Te 5p": 60, "O 2p": 23, "H 1s": 1, "Ga 4s": 1, "the rest": 14}, "shares_of_the_highest_filled_state_percent": {"O 2p": 80, "Te 5s": 9, "Te 5p": 8, "the rest": 2}, "shares_of_the_lowest_empty_state_percent": {"Te 5p": 61, "O 2p": 23, "H 1s": 1, "Ga 4s": 1, "Ga 4p": 1, "the rest": 13}}, "structure": {"cell": {"a": 9.426, "c": 19.971}, "sites": [["Ga", "6a", 0, 0, 0], ["Ga", "6a", 0, 0, 0.2449], ["H", "18b", 0.038, 0.4534, 0.1151], ["H", "18b", 0.1034, 0.1854, 0.393], ["Te", "18b", 0.1488, 0.3882, 0.2865], ["O", "18b", 0.0433, 0.1819, 0.4337], ["O", "18b", 0.0364, 0.1915, 0.7992], ["O", "18b", 0.177, 0.4785, 0.7165], ["O", "18b", 0.1775, 0.4839, 0.8551]], "relaxed_in": "r²SCAN", "starting_structure": "a measured one from the Crystallography Open Database"}, "ground_state": {"method": "r²SCAN", "program": "our DFT code", "energy_above_hull_meV_per_atom": 15, "magnetic_order": "none"}, "run_times": {"this_property": ["Our DFT code, r²SCAN single point with density of states (46 atoms, 4×4×4 k-mesh, 8×8×8 k-mesh for the density of states): 2.1 min on 16 vCPUs (AMD EPYC)."]}}